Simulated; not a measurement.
{"formula": "Na2BiCuF8", "space_group": "P-1", "property": "altermagnetism and spin splitting", "method": {"name": "r²SCAN+U (U = 3 eV on Cu)", "program": "dft", "known_error": "Its classing of a given order agreed with a second analysis for all 137 antiferromagnets in our tests, so it is as sure as the calculated order and structure."}, "notes": ["The values leave out spin–orbit coupling.", "The remaining notes are on the crystal's structure and ground state.", "In our tests on five chlorides and bromides, the gap in r²SCAN with a U was up to 1.5 eV too narrow. We have tested no fluoride, whose gap may be several eV too narrow.", "r²SCAN+U can choose the wrong magnetic order, or give one to a crystal that really has none.", "Where Cu is beyond divalent, the gap and the moments can be false: r²SCAN with a U gave both to LaCuO₃, whose films are paramagnetic metals (Wang et al., arXiv:2504.07369, 2025)."], "structure": {"cell": {"a": 3.864, "b": 5.272, "c": 7.78, "alpha": 86.04, "beta": 89.68, "gamma": 87.27}, "sites": [["Na", "2i", 0.4911, 0.4679, 0.2789], ["Bi", "1a", 0, 0, 0], ["Cu", "1b", 0, 0, 0.5], ["F", "2i", 0.0212, 0.3283, 0.8212], ["F", "2i", 0.0275, 0.1499, 0.2674], ["F", "2i", 0.3711, 0.7678, 0.4709], ["F", "2i", 0.507, 0.2175, 0.0446]], "relaxed_in": "r²SCAN+U (U = 3 eV on Cu)", "starting_structure": "a calculated one from the Alexandria database"}, "values": {"is_altermagnet": false, "largest_spin_moment_within_a_sphere_μB": 0.75}, "ground_state": {"method": "r²SCAN+U", "program": "dft", "energy_above_hull_meV_per_atom": 86, "magnetic_order": "antiferromagnetic"}, "notes_on_the_results": {"notes": ["In the calculated order, spins are opposed in all of the Cu–Cu pairs at 3.86 Å and in all at 5.27 Å. The real crystal's pattern can be another.", "It isn't an altermagnet, since a translation takes one spin's atoms to the other's, which makes the two spins' bands the same at every k-point. None of the orders that were searched is one."]}}